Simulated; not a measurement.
{"formula": "BaRuSnP", "space_group": "P4/nmm", "property": "electric field gradients and quadrupole couplings", "method": {"name": "r²SCAN+rVV10", "program": "dft", "known_error": "In our tests on 74 crystals, 83 quadrupole couplings of various elements lay typically 10% from the measured ones, and within 25% four times in five, though small ones can be far off."}, "notes": ["The gradients are for atoms at rest. Vzz is the tensor's principal value of largest size. A coupling is the size of eQVzz/h, for the isotope's tabulated quadrupole moment Q (Stone, IAEA, INDC(NDS)-0833, 2021).", "Spin–orbit coupling is left out, which can move the gradients at and beside Sn. In our tests it moved some heavy elements' by next to nothing, and Bi's in Bi₂Se₃ by over half."], "caution": "Some of these results are doubtful; see the notes after them.", "structure": {"origin_choice": 2, "cell": {"a": 4.109, "c": 11.922}, "sites": [["Ba", "2c", 0.25, 0.25, 0.2384], ["Ru", "2a", 0.75, 0.25, 0], ["Sn", "2b", 0.75, 0.25, 0.5], ["P", "2c", 0.25, 0.25, 0.9063]], "relaxed_in": "r²SCAN+rVV10", "starting_structure": "a calculated one from the Alexandria database"}, "values": {"sites": {"Ba": {"Vzz_1e21_V_per_m2": -13.0, "asymmetry": 0.0, "Vzz_axis": "along c", "isotope": "137Ba", "quadrupole_coupling_size_MHz": 74.3, "highest_NQR_line_MHz": 37.1}, "Ru": {"Vzz_1e21_V_per_m2": 3.97, "asymmetry": 0.0, "isotope": "101Ru", "quadrupole_coupling_size_MHz": 44.2, "highest_NQR_line_MHz": 13.2}, "Sn": {"Vzz_1e21_V_per_m2": -11.2, "asymmetry": 0.0}, "P": {"Vzz_1e21_V_per_m2": -2.11, "asymmetry": 0.0}}}, "ground_state": {"method": "r²SCAN+rVV10", "program": "dft", "energy_above_hull_meV_per_atom": 112, "magnetic_order": "none"}, "notes_on_the_results": {"notes": ["At Ru, Sn and P, a coarser mesh of k-points may change the gradient by up to a quarter, or by 0.04 × 10²¹ V/m² where it is small."]}, "run_times": {"this_property": ["r²SCAN+rVV10 single point with electric field gradients, 2 runs (8 atoms): 9 s (968 k-points) and 16 s (1,960 k-points) on 16 vCPUs (Intel Xeon)."]}}